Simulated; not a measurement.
{"formula": "FeCrV4O12", "space_group": "C2", "property": "Bader charges", "method": {"name": "r²SCAN+U (U = 2.5 eV on Fe, 1 eV on Cr and 1 eV on V), with Bader's analysis of the density", "program": "our DFT code", "known_error": "In our tests on over 100 crystals, our DFT code's and VASP's mean charges of an element differed by 0.01 e in the median, and by about 0.3 e at most, in perchlorates, where our DFT code's match a calculation with all the electrons."}, "notes": ["Sites are numbered by element in the order of the structure's list, and are given only where an element's atoms differ by 0.05 e or more.", "A Bader charge is not an oxidation state: in a salt it's usually smaller, and in an alloy it also counts how the atoms share the space.", "Our own script averages the atoms' charges, and gives any maximum of the density on a bond between two like atoms of a non-metal or metalloid to those atoms.", "The remaining notes are on the crystal's structure and ground state.", "In our tests on oxides, the gap in r²SCAN with a U missed measured ones by 0.5 eV on average, and was about as often too wide as too narrow.", "r²SCAN+U can choose the wrong magnetic order, or give one to a crystal that really has none."], "structure": {"cell": {"a": 10.23, "b": 8.988, "c": 5.461, "beta": 110.12}, "sites": [["Fe", "2a", 0, 0.0018, 0], ["Cr", "2b", 0, 0.8339, 0.5], ["V", "4c", 0.2111, 0.3166, 0.0348], ["V", "4c", 0.2175, 0.5263, 0.561], ["O", "4c", 0.0998, 0.9878, 0.3859], ["O", "4c", 0.11, 0.8381, 0.8782], ["O", "4c", 0.1316, 0.6852, 0.4602], ["O", "4c", 0.1418, 0.3863, 0.7278], ["O", "4c", 0.1571, 0.4182, 0.2394], ["O", "4c", 0.1686, 0.1288, 0.0572]], "relaxed_in": "r²SCAN+U (U = 2.5 eV on Fe, 1 eV on Cr and 1 eV on V)", "starting_structure": "a calculated one from the Alexandria database"}, "values": {"mean_charges_e": {"Fe": 1.96, "Cr": 1.95, "V": 2.25, "O": -1.07}, "charges_of_unlike_sites_e": {"V1": 2.31, "V2": 2.19, "O1": -1.15, "O2": -1.1, "O3": -1.02, "O4": -1.01, "O5": -1.0, "O6": -1.15}, "mean_basin_volumes_Å3": {"Fe": 8.2, "Cr": 7.5, "V": 7.7, "O": 15.4}}, "ground_state": {"method": "r²SCAN+U", "program": "our DFT code", "energy_above_hull_meV_per_atom": 48, "magnetic_order": "ferrimagnetic"}, "run_times": {"this_property": ["Our DFT code, r²SCAN+U single point with Bader charges (18 atoms, 168 k-points, spin-polarised): 62 s on 16 vCPUs (AMD EPYC)."]}}